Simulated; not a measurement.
{"formula": "Na3GaP2", "space_group": "Ibam", "property": "refractive index and optical absorption", "method": {"name": "r²SCAN by independent particles, moved to HSE06's gap, without excitons, local fields, phonons or spin–orbit coupling", "program": "dft", "known_error": "In our tests on 54 crystals with direct gaps over 1.2 eV, it missed the refractive index measured below the gap by 3% on average, while Abbe numbers were about a quarter too high, and absorption near the edge was often only half the measured."}, "notes": ["The onsets share the error of HSE06's gap. In our tests on 150 semiconductors to which it gave 1 to 4 eV, HSE06 missed the measured gap by 0.3 eV on average, and was up to about 1 eV too narrow in ionic ones.", "Coordinates of k are in the reciprocal axes of the conventional cell.", "The remaining notes are on the crystal's structure and ground state.", "The gap in r²SCAN is typically 20 to 30% too narrow, by our tests."], "caution": "Some of these results are doubtful; see the notes after them.", "structure": {"cell": {"a": 6.746, "b": 13.023, "c": 6.162}, "sites": [["Na", "4a", 0, 0, 0.25], ["Na", "8j", 0.1881, 0.3117, 0], ["Ga", "4b", 0.5, 0, 0.25], ["P", "8j", 0.1991, 0.601, 0]], "relaxed_in": "r²SCAN", "starting_structure": "a calculated one, made by putting other elements into a structure from the Materials Project or the Crystallography Open Database and relaxing it with the learned potential PET-OMat"}, "values": {"refractive_index_at_long_wavelengths": 2.63, "electronic_permittivity": 6.91, "refractive_index_at_589_nm": 3.23, "refractive_index_at_589_nm_by_polarisation": {"along a": 3.18, "along b": 3.16, "along c": 3.35}, "birefringence_at_long_wavelengths": 0.171, "birefringence_at_589_nm": 0.189, "abbe_number": null, "onset_of_direct_absorption_at_1_per_μm_eV": 2.07, "onset_above_band_gap_eV": 0.23, "onset_of_direct_absorption_at_10_per_μm_eV": 2.31, "direct_absorption_at_589_nm_per_μm": 1.8, "efficiency_of_an_ideal_solar_cell_0.5_μm_thick_by_direct_absorption_percent": 18.9}, "ground_state": {"method": "r²SCAN", "program": "dft", "energy_above_hull_meV_per_atom": 0, "magnetic_order": "none"}, "notes_on_the_results": {"notes": ["Every transition is moved up by 0.22 eV, which makes the least direct gap 1.98 eV, as in HSE06. The band gap in HSE06 is 1.84 eV, and without phonons nothing is absorbed between the two.", "The transition across r²SCAN's least direct gap, at a point near k = (0, 1, 0.23), is weak: its Kane energy 2|p|²/m is 0.10 eV, as a mean over polarisations (0.00 along a, 0.30 along b and 0.00 along c). The first transition at that point whose mean Kane energy is 1 eV or more lies 1.54 eV higher.", "The polarisations' onsets lie close together: their spread, from where one reaches 1 per μm to where all do, is 0.03 eV.", "Up to 9 eV, the mean ε₂, smoothed by 0.1 eV, has a peak of 11 at 4.7 eV.", "Light of 589 nm lies above the direct gap, so the index there is the real part of a complex one, which we haven't tested and which can change fast with the wavelength. The mean index rises by 0.2638 from 656 to 486 nm, for an Abbe number of 8.5, which doesn't count, since the crystal absorbs at or near those wavelengths.", "Sunlight (AM1.5G) offers 18.6 mA/cm² above the band gap of 1.84 eV, of which a film 500 nm thick on a mirror, with no reflection at its front, absorbs 13.4 by direct transitions. With only the radiative loss of a perfect absorber with that gap, a film's efficiency would be 18.9%."]}, "run_times": {"this_property": ["HSE06 single point with band energies (12 atoms, 48 k-points, bands at 6 k-points): 22 s on 16 vCPUs (AMD EPYC).", "r²SCAN single point with independent-particle optics (12 atoms, 72 k-points, 36-point k-mesh for the optics, 101 bands, k·p interpolation between the k-points): 40 s on 4 vCPUs (AMD EPYC).", "r²SCAN single point with independent-particle optics (12 atoms, 72 k-points, 1 k-point for the optics, 21 empty bands): 10 s on 4 vCPUs (AMD EPYC).", "Together these used 9.2 vCPU-minutes."]}}